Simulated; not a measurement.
{"film": "amorphous In–Ga–Zn oxide (In:Ga:Zn = 2:3:1)", "defect": "one added H", "method": "Plane-wave PAW DFT in VASP 6.6.1, with the potentials In_d, Ga_d_GW, Zn, O and H, at 450 eV, in a periodic amorphous cell of about 72 metal atoms, made self-consistent at the one k-point (¼, ¼, ¼). Each run begins with a rough one in PBEsol, which in a charged cell gives a BRMIX warning, as it starts from neutral atoms. Every run is a single point at a structure that r²SCAN relaxed in our DFT code, in a cell that a learned potential had quenched. A defect's structure is a minimum from a search about one site. It needn't be the lowest there, nor its charge the stable one. The cell has one defect for about 100 O, and a uniform background cancels any charge. Its O are matched to the perfect film's by the least movement, which also names any vacant site, and a distance from the defect is from the nearest of that site and its H. r²SCAN and LAK are meta-GGAs, and HSE06 is a screened hybrid. A shift is a core electron's binding energy, as XPS sees it, less its element's mean in the perfect cell. An initial-state shift has no hole, and is that of the depth of r²SCAN's 1s level, for the metals too. A shift with the hole comes from the cost in total energy of taking an electron from one atom's O 1s, In 3d, Ga 2p or Zn 2p shell and out of the cell, while the valence electrons relax, without spin, and the atoms and the other core electrons are held. That cost less the 1s level's depth is set against its mean over eight O, or two atoms of that metal, drawn at random from the perfect cell, and the difference is added to the initial-state shift. A defect's cell is aligned with the perfect one on the levels of the half of the atoms that lie furthest from the defect. The atoms described are any hydroxyl's O, the nearest metal to any H on metal and, where electrons are trapped, the nearby metal or pair of metals whose spheres gain most s electrons in r²SCAN. Beside an H, those must also match the metals that hold the electrons in our DFT code. If that leaves no O or no metal, the most changed one is added, which is that within 4 Å whose 1s level the defect moves most, up or down. In, Ga and Zn count as bonded to O within 2.65, 2.35 and 2.5 Å, and to H within 2.45, 2.2 and 2.25, and H to O within 1.3.", "film's_making": "The film is modelled by 8 cubic, periodic and stoichiometric cells of 174 atoms, with no surface and no hydrogen of their own. A learned potential cooled each from a melt, at 10 K/ps from 1,900 to 700 K, at no pressure. r²SCAN relaxed the cells to zero pressure, though a cube keeps a shear stress of about 1 GPa, and aged them: it put a vacancy (neutral, and +2) or a proton at each O, or a hydride beside each metal atom, relaxed, undid that and relaxed again, and kept any form that was over 0.04 eV lower with no O–O or metal–metal bond. A wider search can still find lower ones. A sputtered or ALD film isn't made so, and its structure may differ.", "known_errors": "An initial-state shift can have the wrong sign beside a defect: in our first 450 or so defects, r²SCAN's hole added 0.4 to 1.0 eV at a hydroxyl, and took 0.3 to 1.0 eV from a metal with trapped electrons, 0.2 ± 0.1 from a hydride's metal and 0.1 ± 0.2 from an O beside a vacancy. Beside a charged defect that was alone, with no free carriers, the shifts would be roughly 0.2 eV higher for each positive charge and lower for each negative one, which can be 100% of them, and that isn't added. The few drawn atoms leave the zero of the shifts with a hole unsure by about 0.04 eV, or 8% of a shift of 0.5 eV. In five defects' cells, a cutoff of 600 eV or four k-points moved r²SCAN's shifts by at most 0.01 eV, or 2% of their mean size. Between gases, such shifts were within about 5% of those of PySCF with all electrons, though each metal had only two or three gases. No larger cell was tried, and no second code has repeated a film.", "lab_check": "Against hydroxyls' measured O 1s shifts in eight crystalline hydroxides and oxyhydroxides, r²SCAN's were 14% (0.16 eV) off on average, mostly too small, which passes our bar of 25%. LAK's and HSE06's were 12% off. In amorphous InGaZnO₄, ZnGa₂O₄ and ZnAl₂O₄, seven separations of O 1s from a metal's line, less the same in that metal's own oxide, were 92% (0.23 eV) off in r²SCAN, which misses that bar, though the sources themselves scatter by 0.1 to 0.3 eV. The shifts of metal–metal bonds in GaSe and InSe had the right sign and were 33% too small, but are too few for a test. No shift at a vacancy or a hydride was checked.", "series": "XPS shifts: added H atoms in amorphous In–Ga–Zn oxide (In:Ga:Zn = 2:3:1)", "cell": {"name": "cell 2, site 158", "atoms_with_no_defect": "In24 Ga36 Zn12 O102", "side_Å": 12.98, "film's_density_g/cm³": 5.81}, "charge": "−1", "hydrogen_is": "H on metal", "atoms_within_4_Å_of_the_defect_or_described_below,_by_their_numbers_in_this_cell,_xyz_in_Å": "H 174: 0.00 0.00 0.00; In 23: -0.08 1.75 -0.36; In 19: 0.95 -1.24 1.34; O 157: -0.19 -2.47 -0.18; O 126: -0.11 -0.09 2.63; O 78: 2.03 1.58 -0.89; O 89: -1.71 2.09 0.86; O 149: -2.79 -0.51 0.21; O 100: 2.70 -0.85 0.33; Ga 32: 0.25 -2.11 -2.00; O 146: 1.61 -0.90 -2.30; In 12: -2.06 0.49 2.17; O 158: -0.08 2.25 -2.39; Ga 25: 3.07 0.03 -1.35; O 151: -1.07 -1.23 -2.95; In 21: -2.47 -2.57 0.34; O 140: 2.60 2.09 1.72; O 135: -2.24 -1.83 2.43; O 131: 0.80 3.79 0.11; In 22: 1.40 1.12 3.46; O 113: 2.66 -0.51 2.93", "about_this_form": ["The perfect film here is a lower form of the cell, to which the search for this defect led, though the drawn atoms are the first form's.", "This form came from a search for H on metal, which usually isn't the lowest at this charge: in r²SCAN a hydroxyl beside a metal–metal bond is often lower."], "atoms": [{"line": "O 1s of atom 126", "is": "the most changed O within 4 Å", "neighbours_(and_how_many_O_each_metal_has)": "In at 2.04 Å (5 O), In at 2.08 Å (6 O), In at 2.11 Å (6 O)", "from_the_defect_Å": 2.63, "in_the_perfect_film": "In at 2.07 Å (5 O), In at 2.18 Å (6 O), In at 2.23 Å (5 O), In at 2.33 Å (6 O)", "moved_from_there_Å": 1.11, "initial-state_shift_in_r²SCAN_eV": -0.72, "of_which_the_change_from_the_perfect_film_eV": -1.0, "shift_with_the_hole_eV": {"r²SCAN": -0.87, "LAK": -0.91, "HSE06": -0.89}}, {"line": "In 3d of atom 23", "is": "the nearest metal to an H on metal", "neighbours": "O at 2.07, 2.09, 2.18 and 2.27 Å; H at 1.79 Å; nearest metal Ga at 3.04 Å", "from_the_defect_Å": 1.79, "in_the_perfect_film": "O at 2.05, 2.13, 2.15, 2.18 and 2.23 Å; nearest metal Ga at 2.95 Å", "moved_from_there_Å": 0.32, "initial-state_shift_in_r²SCAN_eV": -0.24, "of_which_the_change_from_the_perfect_film_eV": -0.24, "shift_with_the_hole_eV": {"r²SCAN": -0.42, "LAK": -0.46, "HSE06": -0.42}}], "other_atoms_within_4_Å": {"columns": "the atom (and its neighbours), its distance from the defect in Å, its initial-state shift in r²SCAN, and the change in that from the perfect film, in eV", "rows": ["In 19 (5 O and 1 H, was 5 O) 2.06 0.00 -0.10", "O 157 (In3Ga) 2.49 0.31 -0.18", "O 78 (In2Ga2) 2.73 -0.52 -0.28", "O 89 (In2Zn) 2.83 -0.54 -0.11", "O 149 (In2Ga) 2.84 -0.29 -0.16", "O 100 (In2Ga2) 2.85 -0.09 -0.17", "Ga 32 (4 O) 2.92 -0.18 -0.01", "O 146 (Ga3) 2.95 -0.39 -0.11", "In 12 (6 O) 3.03 -0.15 -0.32", "O 158 (In2Ga) 3.29 -0.53 -0.04", "Ga 25 (6 O) 3.35 -0.33 -0.16", "O 151 (InGaZn) 3.37 -0.47 -0.01", "In 21 (6 O) 3.58 0.23 -0.12", "O 140 (In2Ga2) 3.76 -0.30 -0.31", "O 135 (In3Ga) 3.78 0.33 -0.24", "O 131 (InGa2) 3.88 -0.46 -0.19", "In 22 (6 O) 3.90 -1.10 -0.63", "O 113 (In4, was In3) 3.99 -0.69 -0.51"]}, "initial-state_shifts_in_r²SCAN_of_the_cell's_102_O": {"mean_change_from_the_perfect_film_of_the_13_within_4_Å_eV": -0.25, "greatest_eV": {"here": 1.15, "at_the_same_sites_in_the_perfect_film": 1.12}, "number_over_+0.8_eV": {"here": 3, "at_the_same_sites_in_the_perfect_film": 2}}, "rough_addition_to_the_shifts_beside_the_defect_if_it_were_alone,_with_no_background_or_free_carriers,_as_a_point_charge_in_the_film's_calculated_static_permittivity_eV": -0.2, "mean_seconds_for_one_hole_on_16_vCPUs,_with_the_last_two_starting_from_r²SCAN's_orbitals": {"the start in PBEsol": 263, "r²SCAN": 420, "LAK": 504, "HSE06": 3064}, "run_times": ["r²SCAN ground state, with core levels and field gradients, in VASP, 2 runs (174 to 175 atoms): 448 to 635 s each on 16 vCPUs (AMD EPYC).", "single points with a core hole in r²SCAN, then LAK, then HSE06, in VASP, 2 runs (175 atoms): 2,981 to 5,526 s each on 16 vCPUs (AMD EPYC).", "LAK ground state, with core levels and field gradients, in VASP (175 atoms): 787 s on 16 vCPUs (AMD EPYC).", "HSE06 ground state, with core levels and field gradients, in VASP (175 atoms): 3,519 s on 16 vCPUs (AMD EPYC)."]}